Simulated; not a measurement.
{"formula": "Pb(N3)Br", "space_group": "Pnma", "property": "effective masses", "method": {"name": "r²SCAN without spin–orbit coupling or phonons, as the bare bands' conductivity masses, averaged over each edge's carriers at 300 K", "program": "The DFT code and BoltzTraP2 26.3.1", "known_error": "Without spin–orbit coupling, masses in compounds of Tl, Pb, Bi, Po or At can be far off, and in our tests on two lead chalcogenides were about four times the measured ones or more."}, "notes": ["A carrier's mass is the harmonic mean over directions.", "The distance to the next band is the least at one k-point, among the states within 0.1 eV of the edge.", "Spin–orbit coupling on its heavy atoms can change the masses markedly.", "Spin–orbit coupling splits a degenerate valence top, and can make the holes' density-of-states mass lighter.", "Coordinates of k are in the reciprocal axes of the conventional cell.", "The remaining notes are on the crystal's structure and ground state.", "r²SCAN makes azides too stable beside N₂. So an azide can seem stable though the real one would release energy by giving off N₂.", "Without spin–orbit coupling, the gap in r²SCAN of a halide of Tl or Pb is typically about 10% too narrow.", "With spin–orbit coupling a gap in r²SCAN is usually too narrow, so it needn't be nearer the real one than the gap without."], "structure": {"cell": {"a": 7.947, "b": 4.262, "c": 11.264}, "sites": [["Pb", "4c", 0.2279, 0.25, 0.0686], ["N", "4c", 0.0019, 0.25, 0.8954], ["N", "4c", 0.0698, 0.25, 0.8009], ["N", "4c", 0.138, 0.25, 0.7104], ["Br", "4c", 0.1485, 0.25, 0.4018]], "relaxed_in": "r²SCAN", "starting_structure": "a calculated one from the Open Quantum Materials Database"}, "values": {"electron_mass_mₑ": 0.75, "electron_masses_by_direction_mₑ": {"along c": 0.41, "along b": 0.83, "along a": 2.7}, "electron_density_of_states_mass_mₑ": 1.7, "effective_density_of_conduction_states_at_300_K_per_cm3": 5.7e+19, "conduction_bottom_at": "near k = (0, 0.13, 0)", "distance_to_the_next_conduction_band_eV": 0.0, "hole_mass_mₑ": 0.9, "hole_masses_by_direction_mₑ": {"along c": 0.69, "along a": 0.82, "along b": 1.5}, "hole_density_of_states_mass_mₑ": 1.4, "effective_density_of_valence_states_at_300_K_per_cm3": 4.3e+19, "valence_top_at": "zone-boundary point k = (0, 0.5, 0)", "distance_to_the_next_valence_band_eV": 0.0}, "ground_state": {"method": "r²SCAN", "program": "dft", "energy_above_hull_meV_per_atom": 303, "magnetic_order": "none"}, "notes_on_the_results": {"notes": ["Two bands meet at the valence top, to within 5 meV."]}, "run_times": {"this_property": ["r²SCAN single point with band energies, 6 runs (20 atoms, 30 k-points): from 7 s (bands at 36 k-points) to 23 s (bands at 320 k-points) on 16 vCPUs (AMD EPYC), summing to 1.7 min.", "r²SCAN single point with band energies (20 atoms, 30 k-points, bands at 2 k-points): 10 s on 4 vCPUs (AMD EPYC).", "BoltzTraP2, band interpolation and Boltzmann transport (20 atoms, 5 bands, 701 irreducible k-points): 11 s on 4 vCPUs (AMD EPYC).", "Together these used 29 vCPU-minutes."]}}